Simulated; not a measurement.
{"formula": "PtHg2", "space_group": "P4/mmm", "property": "the elastic constants, and the bulk, shear and Young's moduli, in a hybrid", "method": {"name": "small strains in a hybrid, starting from the crystal as relaxed in B3LYP", "program": "dft", "run_in": "B3LYP", "as_run": ["The DFT code strained the relaxed crystal in B3LYP. Its stresses are corrected for a coarse k-mesh by runs of r²SCAN. r²SCAN has next to no gap there, so a second coarse mesh checks that correction. With unscreened exchange a metal's shear constants may be further off."], "in_general": "The crystal is strained slightly along each independent direction, in the hybrid that relaxed it and its own magnetic order. Each cell's atoms are relaxed on a coarse k-mesh, and r²SCAN's change of stress on a fine one corrects for that, except in a magnetic or correlated insulator, or where a strain nearly closes r²SCAN's gap. The moduli are Hill's means at 0 K. The DFT code relaxes the crystal and each strained cell's atoms, and gives the stresses. Our own scripts combine them and fit the constants."}, "caution": "Some of these results are doubtful; see the notes after them.", "structure": {"cell": {"a": 4.885, "c": 3.012}, "sites": [["Pt", "1a", 0, 0, 0], ["Hg", "2e", 0, 0.5, 0.5]], "relaxed_in": "B3LYP", "starting_structure": "a measured one from the Crystallography Open Database"}, "values": {"bulk_modulus_in_GPa": 76, "shear_modulus_in_GPa": 27, "Young's_modulus_in_GPa": 73}, "notes_on_the_results": {"notes": ["The DFT code strained the relaxed crystal in B3LYP. Its stresses are corrected for a coarse k-mesh by runs of r²SCAN. r²SCAN has next to no gap there, so a second coarse mesh checks that correction. With unscreened exchange a metal's shear constants may be further off.", "Elastic constants in GPa (atoms relaxed under strains of about 2%, x along a and y in the plane of a and b): C₁₁ = 123, C₁₂ = 32.3, C₁₃ = 56.0, C₃₃ = 170, C₄₄ = 25.3, C₆₆ = 11.7.", "A polycrystal, by Hill's mean: bulk modulus 76.2 GPa, shear modulus 27.2 GPa, Young's modulus 72.8 GPa, Poisson's ratio 0.34.", "With 686 k-points on the coarse mesh in place of 432, the bulk and shear moduli are 76.0 and 26.6 GPa, and single strains' stiffnesses move by up to 5%.", "Held at B3LYP's lattice and not its own, and with its atoms relaxed, r²SCAN gives a bulk modulus of 63.7 GPa and a shear modulus of 20.3 GPa."], "on_the_method": {"caveats": ["With 686 k-points on the coarse mesh in place of 432, the bulk and shear moduli are 76.0 and 26.6 GPa, and single strains' stiffnesses move by up to 5%."]}}, "run_times": {"this_calculation": ["r²SCAN relaxation in a fixed cell for the elastic constants, 5 runs (3 atoms, 5,400 k-points, 1 step): 6 to 42 s each on 16 vCPUs, summing to 98 s.", "B3LYP relaxation in a fixed cell for the elastic constants, 4 runs (3 atoms, 432 k-points, 1 step): 42 to 81 s each on 16 vCPUs, summing to 3.5 min.", "r²SCAN single point for the elastic constants, 10 runs (3 atoms): from 3 s (432 k-points) to 23 s (5,400 k-points) on 4 vCPUs, summing to 1.7 min.", "r²SCAN single point for the elastic constants, 2 runs (3 atoms, 5,400 k-points): 10 to 12 s each on 16 vCPUs (AMD EPYC).", "B3LYP single point for the elastic constants, 4 runs (3 atoms, 686 k-points): 80 s to 4.6 min each on 16 vCPUs (Intel Xeon), summing to 12 min.", "Together these used 4.7 vCPU-hours."]}}